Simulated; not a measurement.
{"formula": "PbZrO3", "space_group": "P2_1/c", "property": "phonon spectrum", "method": {"name": "harmonic phonons by finite displacements in r²SCAN", "program": "The DFT code for the forces and phonopy 4.13 for the interpolation, with our own scripts for the force constants and sums", "known_error": "In our tests of r²SCAN on insulators without moments, the highest optical frequency at Γ, without any longitudinal shift, was typically 1.3% from the measured one (91 crystals) and the entropy at 298 K 1.2% (62), with nine in ten within about 6 and 4%, but one soft polar mode was 30% too low."}, "notes": ["The force constants are from frozen waves at 8 distinct wavevectors, on a superlattice that is at least 11 Å across.", "The LO–TO splitting is from Born charges and ε∞ found by perturbation theory with r²SCAN.", "The sums over the modes are given whether or not the crystal survives to each temperature, and leave out anharmonicity and thermal expansion.", "An instability between the calculated wavevectors could be missed, as could a weak one to a uniform strain.", "The Debye temperature is that of a Debye spectrum with the same mean frequency, and can lie far from the usual one, which rests on the sound waves.", "The dispersion's lines are in the reciprocal axes of the conventional cell, and run from Γ up to the wave that doubles the primitive cell. A point with * is interpolated, which is least sure for the lowest branches, and can make a real mode imaginary. At ζ = 0 the longitudinal modes have their shift for that direction.", "Wavevectors q are in the reciprocal axes of the conventional cell.", "The vibrations are calculated without spin–orbit coupling, which can shift them with such heavy atoms.", "The remaining notes are on the crystal's structure and ground state.", "The gap in r²SCAN is typically 20 to 30% too narrow, by our tests.", "With spin–orbit coupling a gap in r²SCAN is usually too narrow, so it needn't be nearer the real one than the gap without."], "caution": "The crystal's structure or ground state is in some doubt; see the notes after the results.", "values": {"has_imaginary_modes": false, "highest_frequency_cm-1": 703, "optical_frequencies_at_gamma_cm-1": [54, 58, 59, 62, 69, 69, 74, 88, 91, 98, 104, 120, 134, 135, 148, 158, 161, 169, 193, 196, 211, 218, 221, 229, 260, 261, 264, 265, 265, 296, 309, 313, 322, 325, 332, 335, 343, 363, 370, 394, 413, 414, 426, 430, 439, 441, 444, 452, 470, 471, 485, 527, 547, 631, 634, 646, 703], "frequencies_at_zone_boundary_cm-1": {"q = (1/2, 0, 1/2)": [40, 40, 62, 62, 62, 62, 67, 67, 76, 76, 77, 77, 96, 96, 131, 131, 141, 141, 171, 171, 190, 190, 214, 214, 221, 221, 241, 241, 247, 247, 287, 287, 299, 299, 319, 319, 329, 329, 346, 346, 374, 374, 416, 416, 435, 435, 441, 441, 450, 450, 463, 463, 487, 487, 575, 575, 641, 641, 681, 681], "q = (1/2, 0, 0)": [41, 44, 45, 47, 59, 61, 62, 70, 77, 81, 87, 94, 96, 110, 117, 131, 133, 135, 167, 175, 177, 190, 203, 204, 219, 229, 239, 242, 246, 259, 260, 271, 299, 302, 320, 323, 336, 343, 348, 364, 373, 386, 386, 407, 415, 420, 434, 442, 444, 450, 460, 485, 504, 521, 527, 620, 635, 640, 672, 700], "q = (0, 0, 1/2)": [44, 44, 46, 46, 56, 56, 68, 68, 78, 78, 108, 108, 111, 111, 122, 122, 142, 142, 176, 176, 193, 193, 200, 200, 225, 225, 245, 245, 254, 254, 288, 288, 300, 300, 312, 312, 326, 326, 360, 360, 376, 376, 398, 398, 425, 425, 446, 446, 450, 450, 464, 464, 497, 497, 564, 564, 634, 634, 685, 685], "q = (0, 1/2, 0)": [45, 45, 54, 54, 57, 57, 68, 68, 74, 74, 98, 98, 112, 112, 114, 114, 149, 149, 151, 151, 179, 179, 209, 209, 229, 229, 245, 245, 264, 264, 287, 287, 302, 302, 317, 317, 334, 334, 355, 355, 376, 376, 397, 397, 433, 433, 439, 439, 449, 449, 468, 468, 501, 501, 558, 558, 646, 646, 683, 683], "q = (0, 1/2, 1/2)": [50, 50, 53, 53, 62, 62, 68, 68, 73, 73, 102, 102, 117, 117, 128, 128, 159, 159, 160, 160, 189, 189, 204, 204, 230, 230, 231, 231, 276, 276, 281, 281, 298, 298, 301, 301, 344, 344, 363, 363, 370, 370, 403, 403, 423, 423, 428, 428, 451, 451, 468, 468, 500, 500, 558, 558, 641, 641, 688, 688], "q = (1/2, 1/2, 1/2)": [50, 50, 54, 54, 62, 62, 70, 70, 74, 74, 91, 91, 120, 120, 122, 122, 151, 151, 154, 154, 197, 197, 214, 214, 226, 226, 229, 229, 270, 270, 285, 285, 289, 289, 328, 328, 330, 330, 350, 350, 387, 387, 387, 387, 413, 413, 434, 434, 450, 450, 468, 468, 520, 520, 538, 538, 658, 658, 682, 682], "q = (1/2, 1/2, 0)": [52, 52, 52, 52, 56, 56, 68, 68, 74, 74, 102, 102, 108, 108, 124, 124, 144, 144, 166, 166, 186, 186, 202, 202, 223, 223, 231, 231, 257, 257, 284, 284, 302, 302, 315, 315, 351, 351, 356, 356, 368, 368, 392, 392, 420, 420, 437, 437, 451, 451, 471, 471, 500, 500, 554, 554, 664, 664, 677, 677]}, "dispersion_cm-1": {"(ζ, 0, 0)": {"ζ = 0": [0, 0, 0, 54, 58, 59, 63, 69, 71, 75, 88, 91, 98, 120, 134, 135, 143, 148, 158, 164, 169, 193, 196, 211, 218, 221, 229, 260, 264, 265, 265, 268, 296, 309, 313, 322, 332, 335, 336, 343, 363, 394, 404, 413, 426, 430, 436, 439, 444, 452, 457, 470, 485, 527, 547, 623, 631, 646, 664, 703], "ζ = 1/4*": [22, 28, 44, 50, 59, 60, 65, 69, 73, 76, 83, 95, 97, 115, 131, 132, 134, 148, 165, 168, 170, 182, 199, 216, 219, 226, 227, 252, 253, 263, 264, 271, 297, 305, 315, 323, 334, 342, 345, 353, 364, 392, 400, 404, 420, 424, 434, 441, 450, 451, 453, 479, 491, 527, 537, 621, 633, 643, 669, 702], "ζ = 1/2": [41, 44, 45, 47, 59, 61, 62, 70, 77, 81, 87, 94, 96, 110, 117, 131, 133, 135, 167, 175, 177, 190, 203, 204, 219, 229, 239, 242, 246, 259, 260, 271, 299, 302, 320, 323, 336, 343, 348, 364, 373, 386, 386, 407, 415, 420, 434, 442, 444, 450, 460, 485, 504, 521, 527, 620, 635, 640, 672, 700]}, "(0, ζ, 0)": {"ζ = 0": [0, 0, 0, 54, 58, 59, 62, 69, 70, 75, 88, 91, 98, 104, 120, 135, 135, 148, 158, 161, 169, 194, 196, 211, 218, 229, 233, 260, 261, 264, 265, 296, 309, 310, 322, 325, 326, 332, 343, 356, 370, 394, 413, 414, 423, 427, 430, 441, 444, 452, 466, 470, 471, 527, 547, 613, 631, 634, 646, 703], "ζ = 1/4*": [31, 37, 52, 53, 55, 57, 63, 68, 71, 77, 85, 98, 105, 114, 121, 124, 136, 141, 161, 165, 168, 183, 199, 205, 223, 228, 243, 254, 261, 272, 277, 290, 304, 306, 322, 323, 331, 341, 344, 354, 368, 382, 405, 406, 419, 428, 431, 445, 452, 457, 465, 477, 477, 512, 548, 586, 639, 640, 665, 697], "ζ = 1/2": [45, 45, 54, 54, 57, 57, 68, 68, 74, 74, 98, 98, 112, 112, 114, 114, 149, 149, 151, 151, 179, 179, 209, 209, 229, 229, 245, 245, 264, 264, 287, 287, 302, 302, 317, 317, 334, 334, 355, 355, 376, 376, 397, 397, 433, 433, 439, 439, 449, 449, 468, 468, 501, 501, 558, 558, 646, 646, 683, 683]}, "(0, 0, ζ)": {"ζ = 0": [0, 0, 0, 54, 58, 59, 62, 69, 71, 75, 88, 91, 98, 106, 120, 134, 135, 148, 158, 162, 169, 193, 211, 218, 221, 229, 239, 260, 264, 265, 265, 267, 309, 313, 315, 322, 332, 335, 343, 362, 363, 394, 396, 413, 426, 430, 439, 441, 444, 452, 468, 470, 485, 527, 547, 588, 631, 635, 646, 703], "ζ = 1/4*": [26, 26, 41, 53, 57, 60, 64, 69, 74, 85, 91, 97, 105, 112, 117, 129, 135, 151, 164, 170, 174, 192, 212, 213, 217, 232, 243, 249, 257, 263, 268, 284, 306, 311, 315, 317, 325, 329, 351, 365, 371, 374, 405, 414, 421, 425, 435, 445, 452, 455, 458, 471, 488, 514, 551, 580, 632, 634, 662, 699], "ζ = 1/2": [44, 44, 46, 46, 56, 56, 68, 68, 78, 78, 108, 108, 111, 111, 122, 122, 142, 142, 176, 176, 193, 193, 200, 200, 225, 225, 245, 245, 254, 254, 288, 288, 300, 300, 312, 312, 326, 326, 360, 360, 376, 376, 398, 398, 425, 425, 446, 446, 450, 450, 464, 464, 497, 497, 564, 564, 634, 634, 685, 685]}}, "density_of_states": {"bin_width_cm-1": 40, "percent_of_modes": [1, 15, 7, 7, 6, 8, 6, 8, 7, 5, 8, 7, 3, 2, 1, 1, 4, 2]}, "mean_frequency_cm-1": 286, "mean_frequency_by_element_cm-1": {"Pb": 83, "Zr": 214, "O": 378}, "debye_temperature_of_the_mean_frequency_K": 549, "widest_gap_cm-1": 0, "zero_point_energy_meV_per_atom": 53.2, "vibrational_free_energy_meV_per_atom": {"50 K": 53, "100 K": 50, "200 K": 36, "298 K": 13, "600 K": -94, "1000 K": -293}, "vibrational_entropy_J_per_K_mol_atoms": {"50 K": 3.2, "100 K": 8.5, "200 K": 18.1, "298 K": 25.7, "600 K": 41.4, "1000 K": 53.7}, "isochoric_heat_capacity_J_per_K_mol_atoms": {"50 K": 5.2, "100 K": 10.4, "200 K": 17.4, "298 K": 20.6, "600 K": 23.7, "1000 K": 24.5}, "isochoric_specific_heat_at_298_K_J_per_g_K": 0.298, "mean_on_site_force_constant_N_per_m": {"Pb": 123, "Zr": 314, "O": 157}, "rms_displacement_along_one_axis_at_298_K_Å": {"Pb": 0.098, "Zr": 0.074, "O": 0.099}, "rms_displacement_along_one_axis_at_0_K_Å": {"Pb": 0.035, "Zr": 0.034, "O": 0.06}, "rms_displacement_by_axis_at_298_K_Å": {"Pb": {"a": 0.105, "b": 0.091, "c": 0.095}, "Zr": {"a": 0.082, "b": 0.066, "c": 0.071}, "O": {"a": 0.104, "b": 0.091, "c": 0.102}}}, "structure": {"cell": {"a": 7.13, "b": 5.564, "c": 7.651, "beta": 98.37}, "sites": [["Pb", "4e", 0.1076, 0.2418, 0.1421], ["Zr", "4e", 0.4212, 0.743, 0.0788], ["O", "4e", 0.1504, 0.6442, 0.5758], ["O", "4e", 0.3155, 0.0755, 0.4554], ["O", "4e", 0.4572, 0.5822, 0.3315]], "relaxed_in": "r²SCAN", "starting_structure": "a calculated one from the Alexandria database"}, "ground_state": {"method": "r²SCAN", "program": "dft", "energy_above_hull_meV_per_atom": 60, "magnetic_order": "none"}, "notes_on_the_results": {"notes": ["The optical frequencies at Γ are without the shift of the longitudinal modes, which takes none above the highest.", "The zone's boundary is listed only where a wave doubles the cell. The softest mode there has 64% of its kinetic energy on Pb, 19% on O and 17% on Zr. O moves furthest.", "The spectrum has no gap wider than 6 cm⁻¹.", "The remaining notes are on the crystal's structure and ground state.", "Another structure of this formula, a measured one (COD 2003071) in space group Pbam, lies 26 meV per atom below the crystal."]}, "run_times": {"this_property": ["r²SCAN single point (20 atoms, 64 k-points): 22 s on 4 vCPUs (AMD EPYC).", "r²SCAN single point, 140 runs: from 9 s (20 atoms, 64 k-points) to 30 s (40 atoms, 32 k-points) on 16 vCPUs (AMD EPYC), summing to 46 min.", "r²SCAN DFPT permittivity and Born charges with their ground state (20 atoms, 36 k-points, further k-points of its own for the field's response): 15 s on 16 vCPUs (AMD EPYC).", "phonopy, phonon spectrum and thermal properties from given force constants (20 atoms): 11 s on 4 vCPUs (Intel Xeon).", "phonopy, phonon density of states from given force constants (20 atoms): 4 s on 4 vCPUs (Intel Xeon).", "phonopy, phonon dispersion from given force constants (20 atoms): 2 s on 4 vCPUs (Intel Xeon).", "Together these used 12 vCPU-hours."]}}